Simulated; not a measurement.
{"formula": "Ti7Ga2", "space_group": "P-3m1", "property": "relaxed structure and formation energy", "method": {"name": "r²SCAN", "program": "dft", "known_error": "On alloys and other crystals with few anions or none in our tests, it missed measured formation enthalpies by 0.05 eV per atom and volumes by 1.5% on average. Its competing phases and elements may have used any of our builds. Put on one zero, their energies agreed within 0.13 meV per atom in nine of ten, but about one magnetic run in fifty ended in another state."}, "notes": ["A learned potential took the relaxation's first steps, and DFT finished it. No distortion of lower symmetry was looked for, except any that an order of spins or orbitals brings, so the crystal may be unstable against one.", "The hull is built from a list of measured and predicted phases of these elements, in the same method. Most of those were relaxed by a learned potential and then loosely by DFT, which in a few left the potential's cell as it was.", "In our tests the cohesive energies of 22 transition metals missed by 0.4 eV per atom on average, and a compound carries its elements' errors in proportion.", "The states at the Fermi level are averaged over about 0.1 eV.", "A label such as Ti1 counts that element's sites, in the structure's order.", "The formation energy is relative to ω-Ti (lower in r²SCAN than its usual form) and α-Ga.", "Our list of phases has no other structure of this formula, so none was compared."], "caution": "Some of these results are doubtful; see the notes after them.", "values": {"formation_energy_eV_per_atom": -0.262, "energy_above_hull_meV_per_atom": 46, "cohesive_energy_eV_per_atom": 4.54, "band_gap_eV": 0.0, "states_at_fermi_level_per_eV_per_atom": 0.96, "unenhanced_sommerfeld_coefficient_mJ_per_K2_per_mol_of_atoms": 2.25, "density_g_per_cm3": 5.31, "volume_Å3_per_atom": 16.5, "magnetic_order": "ferrimagnetic", "kind_of_order_is_decided_in_this_method": false, "net_moment_μB_per_formula_unit": 1.54, "dimensions_of_bonding": 3, "is_polar": false, "nearest_neighbours_Å": {"Ti–Ga": 2.62, "Ti–Ti": 2.64}, "neighbours": {"Ti1": "8 Ti (2 at 2.81 and 6 at 3.02 Å) and 6 Ga at 2.89 Å", "Ti2": "11 Ti at 2.81 to 3.07 Å and 3 Ga at 3.04 Å", "Ti3": "4 Ga (3 at 2.62 and 1 at 2.78 Å) and 7 Ti (3 at 2.90, 1 at 2.91 and 3 at 3.02 Å)", "Ti4": "10 Ti at 2.64 to 3.07 Å and 1 Ga at 2.74 Å", "Ga": "11 Ti at 2.62 to 3.04 Å"}, "shortest_distances_of_other_pairs_Å": {"Ga–Ga": 3.61}, "lowest_mixture_of_other_formulas": [{"formula": "Ti3Ga", "space_group": "P6_3/mmc", "share_of_atoms": 0.889, "formation_energy_eV_per_atom": -0.346, "structure_is_from": "the Materials Project"}, {"formula": "Ti", "share_of_atoms": 0.111}], "energy_above_that_mixture_meV_per_atom": 46}, "structure": {"cell": {"a": 4.51, "c": 8.432}, "sites": [["Ti", "1a", 0, 0, 0], ["Ti", "2c", 0, 0, 0.3336], ["Ti", "2d", "1/3", "2/3", 0.182], ["Ti", "2d", "1/3", "2/3", 0.5273], ["Ga", "2d", "1/3", "2/3", 0.8519]], "relaxed_in": "r²SCAN", "before_relaxation": {"source": "a calculated one from the Alexandria database", "space_group": "P-3m1", "cell": {"a": 4.511, "c": 8.455}, "sites": [["Ti", "1a", 0, 0, 0], ["Ti", "2c", 0, 0, 0.334], ["Ti", "2d", "1/3", "2/3", 0.178], ["Ti", "2d", "1/3", "2/3", 0.5257], ["Ga", "2d", "1/3", "2/3", 0.8506]]}}, "notes_on_the_results": {"notes": ["The magnetic order is undecided, since the lowest states are too close to rank with confidence. DFT often gives a metal weak moments that the real one lacks, so this one's may not be real."]}, "run_times": {"relaxation_and_ground_state": ["The learned potential PET-MAD, first guess at the structure, which DFT may not use (9 atoms): 13 s on 4 vCPUs (AMD EPYC).", "r²SCAN single point, 4 runs (9 atoms, spin-polarised): from 13 s (75 k-points) to 6.3 min (375 k-points, light settings) on 4 vCPUs, summing to 9.3 min.", "r²SCAN single point, 8 runs (18 atoms, spin-polarised, light settings): from 1.7 min (288 k-points) to 2.5 min (250 k-points) on 16 vCPUs (AMD EPYC), summing to 17 min.", "r²SCAN relaxation, 2 runs (9 atoms, 320 k-points): 30 s (5 steps) and 53 s (spin-polarised, 7 steps) on 4 vCPUs.", "r²SCAN single point, 20 runs (9 atoms, light settings): from 9 s (375 k-points) to 48 s (375 k-points, spin-polarised) on 4 vCPUs (AMD EPYC), summing to 10 min.", "r²SCAN single point, 17 runs (spin-polarised): from 10 s (9 atoms, 576 k-points, light settings) to 97 s (18 atoms, 250 k-points, light settings) on 16 vCPUs (AMD EPYC), summing to 12 min.", "r²SCAN single point (9 atoms, 726 k-points, spin-polarised): 19 s on 16 vCPUs (Intel Xeon).", "r²SCAN single point (9 atoms, 726 k-points): 17 s on 4 vCPUs (Intel Xeon 6975P-C).", "r²SCAN relaxation (18 atoms, 192 k-points, spin-polarised, 5 steps): 23 s on 16 vCPUs (AMD EPYC).", "r²SCAN single point with band energies (9 atoms, 726 k-points, bands at 208 k-points, spin-polarised): 4 s on one H100 GPU.", "Together these used 9.3 vCPU-hours and 4 s of an H100."]}}